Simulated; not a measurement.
{"material": "amorphous Ni₇₄B₂₆", "nominal_atomic_percent": {"B": 26.0, "Ni": 74.0}, "how_its_cells_were_made": "The learned potential PET-MAD-S 1.6 cooled 6 melts of about 100 atoms (starting temperature 2300 to 2700 K) at 64 to 73 K/ps, with its pressure corrected to DFT's, to 45% of their starting temperature, and then to 300 K in a few ps. VASP, in r²SCAN at one k-point, with collinear spin from a ferromagnetic start, then relaxed each glass's atoms and volume at 0 K. So fast a quench leaves more disorder than a real glass has, and the composition may really crystallise or unmix.", "cell": "Number 1 of 6. One cell's values scatter about the glass's.", "atoms_in_the_cell": {"B": 26, "Ni": 74}, "structure": {"method": "A learned potential's quench, relaxed in r²SCAN by VASP.", "cubic_cell_side_angstrom": 9.761, "positions_angstrom": {"B": [[6.8, 8.3, 8.0], [3.07, 2.17, 5.1], [8.1, 5.34, 8.03], [3.97, 6.11, 0.7], [8.06, 2.5, 2.43], [0.51, 5.19, 3.04], [2.33, 8.35, 4.8], [9.68, 0.64, 9.64], [9.24, 8.11, 2.51], [5.46, 3.76, 9.37], [2.14, 0.5, 2.15], [4.82, 8.95, 2.87], [1.55, 4.98, 6.25], [4.9, 2.35, 2.27], [3.8, 5.46, 4.07], [0.85, 6.78, 9.17], [5.92, 3.68, 5.23], [8.31, 2.06, 8.34], [2.85, 9.08, 8.88], [9.42, 9.38, 6.47], [4.2, 6.63, 7.05], [8.85, 3.44, 5.36], [7.12, 5.33, 2.22], [5.47, 0.33, 6.56], [2.13, 3.17, 0.03], [6.58, 7.51, 9.66]], "Ni": [[0.75, 7.79, 6.0], [5.15, 5.54, 5.55], [4.22, 5.26, 8.58], [7.44, 3.76, 9.14], [5.98, 5.6, 0.46], [5.73, 3.93, 7.33], [6.15, 9.44, 9.55], [0.1, 2.79, 9.56], [1.07, 2.99, 5.74], [0.31, 1.51, 1.74], [1.9, 1.08, 9.37], [1.36, 3.85, 1.82], [0.93, 8.99, 1.1], [6.82, 6.94, 4.72], [8.56, 7.32, 8.83], [0.26, 1.32, 7.5], [7.8, 1.6, 0.58], [6.35, 2.12, 3.78], [5.32, 5.67, 2.85], [2.78, 6.42, 5.47], [0.88, 8.69, 8.36], [6.44, 3.47, 1.67], [9.13, 1.3, 5.1], [7.4, 0.11, 6.23], [9.74, 5.18, 5.03], [8.09, 7.58, 6.59], [9.49, 5.13, 9.43], [1.44, 0.27, 5.59], [9.56, 3.17, 3.56], [3.82, 0.0, 5.4], [4.46, 7.55, 4.23], [8.28, 9.72, 8.36], [8.73, 4.32, 1.7], [1.81, 1.96, 3.65], [6.99, 8.16, 2.76], [3.75, 9.68, 0.84], [2.84, 8.49, 2.77], [4.59, 7.72, 8.77], [5.06, 7.67, 1.38], [6.01, 9.54, 4.4], [2.64, 1.67, 6.97], [7.31, 2.55, 6.05], [4.31, 3.46, 3.9], [1.03, 7.13, 3.73], [5.99, 0.5, 2.03], [8.33, 9.06, 0.92], [6.39, 1.64, 8.05], [2.54, 7.51, 0.28], [1.6, 3.83, 7.96], [7.55, 5.08, 6.12], [3.96, 0.98, 3.32], [2.98, 2.14, 1.49], [0.75, 9.53, 3.42], [2.08, 4.46, 4.12], [9.07, 3.63, 7.35], [0.54, 6.54, 1.47], [6.37, 6.3, 7.87], [8.64, 8.56, 4.53], [0.05, 5.99, 7.26], [5.2, 1.89, 0.33], [4.88, 2.09, 5.97], [8.57, 6.32, 3.32], [2.17, 5.19, 0.1], [3.74, 2.9, 8.63], [2.98, 8.39, 7.0], [7.94, 6.71, 1.14], [2.28, 6.26, 7.76], [8.18, 0.61, 2.99], [3.35, 4.04, 6.29], [4.13, 4.13, 1.14], [7.35, 4.27, 3.9], [4.26, 0.49, 8.17], [5.51, 8.1, 6.44], [2.86, 6.03, 2.39]]}}, "density": {"method": "The volume that VASP's r²SCAN gave after the learned potential's quench.", "known_error": "Against 31 measured amorphous metals it was 3% high on average, and its root-mean-square error in a change was 9%.", "g_per_cm3": 8.26}}